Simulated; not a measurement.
{"formula": "SrAu6Ge", "space_group": "R-3m", "property": "orbital make-up of the electronic states", "method": {"name": "r²SCAN, with Löwdin's projections of the states", "program": "our DFT code", "known_error": "In our tests on 61 crystals, our DFT code and VASP agreed within 0.05 eV on a centre and 1 point on a share nine times in ten, but another choice of orbitals often changes a share by 10 to 60% of itself, and typically moves a centre by 0.1 eV, or by 0.3 for an early metal's d and 0.7 for a metal's p."}, "notes": ["Our DFT code projects the states on free atoms' orbitals, made orthogonal by Löwdin's method, and our own script averages over energy, so counts and shares are approximate.", "A shell's centre is the mean energy of the middle 80% of its filled states, over all its element's atoms, and its marks are the means around their 10% and 90% points. Its count includes its share of the bonds, so a formally empty shell has one too.", "Energies are from the Fermi level, and states are counted down to −12 eV, or −17 for Ge 4s and Ge 4p. A shell may have gaps between its marks, so its centre is a mean and needn't be a level. Weight in a distant band can pull a mark far out, and the centre too.", "Densities of states are of both spins, and are converged to about 5%, except beside narrow peaks and in dips. Those at the Fermi level are averaged over about 0.1 eV, so beside a steep edge they take in its tail.", "The empty d shell of Sr is projected on for the shares, and not for the counts.", "The d shell of Sr is wide enough to take in part of the neighbours' states, so its weight at the Fermi level can be too high.", "These states are calculated without spin–orbit coupling, which would split Au 5d."], "caution": "Some of these results are doubtful; see the notes after them.", "values": {"filled_shells": {"Au 5d": {"electrons_per_atom": 9.7, "centre_eV": -4.34, "lower_mark_eV": -5.9, "upper_mark_eV": -2.6}, "Ge 4s": {"electrons_per_atom": 1.6, "centre_eV": -9.1, "lower_mark_eV": -10.7, "upper_mark_eV": -2.2}, "Ge 4p": {"electrons_per_atom": 3.1, "centre_eV": -3.98, "lower_mark_eV": -7.1, "upper_mark_eV": -0.5}}, "states_at_the_fermi_level_per_eV_per_atom": 0.35, "mean_states_per_eV_per_atom_in_ranges_from_the_fermi_level": {"−1.5 to 0 eV": 0.31, "−0.3 to 0 eV": 0.37, "0 to 0.3 eV": 0.27, "0 to 1.5 eV": 0.29}, "shares_at_the_fermi_level_percent": {"Ge 4p": 22, "Au 5d": 18, "Sr 4d": 10, "Ge 4s": 3, "the rest": 47}, "states_at_the_fermi_level_per_eV_per_atom_of_its_element": {"Sr 4d": 0.28, "Au 5d": 0.083, "Ge 4s": 0.091, "Ge 4p": 0.62}}, "structure": {"cell": {"a": 6.881, "c": 12.913}, "sites": [["Sr", "3a", 0, 0, 0], ["Au", "18h", 0.1319, 0.8681, 0.2301], ["Ge", "3b", 0, 0, 0.5]], "relaxed_in": "r²SCAN", "starting_structure": "a calculated one from the Alexandria database"}, "ground_state": {"method": "r²SCAN", "program": "our DFT code", "energy_above_hull_meV_per_atom": 81, "magnetic_order": "none"}, "notes_on_the_results": {"notes": ["Within 1.5 eV of the Fermi level the density of states, per eV and atom and averaged over about 0.1 eV, is highest (0.43) at +1.45 eV. Within 1.5 eV of the Fermi level it is lowest (0.17) at +0.30 eV.", "The rest of the states lies in shells that aren't named, such as most elements' outer s, or in no orbital, as between the atoms. At the Fermi level it is so large that the named shells are a poor description. Most metals' empty p shells aren't projected on, so their neighbours' counts and shares take in part of that weight."]}, "run_times": {"this_property": ["Our DFT code, r²SCAN single point with density of states, 2 runs (8 atoms, 7×7×7 k-mesh, 12×12×12 k-mesh for the density of states): 18 to 20 s each on 16 vCPUs (Intel Xeon).", "Of these, the runs added for the analysis of the shells (methods run: r²SCAN) used 4.8 vCPU-minutes.", "Of these, the runs added for the analysis of the Fermi level (methods run: r²SCAN) used 5.3 vCPU-minutes.", "A calculation may also rest on runs that weren't added for it."]}}